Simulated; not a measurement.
{"fragment": "AlF2", "formula": "AlF2", "face": "Ir(111)", "about": "Part of a network of reactions for the thermal atomic layer deposition of Ir on itself. The slab was cut from the crystal at rev-vdW-DF2's lattice (a = 3.859 Å), and is 11.1 Å thick, with its lowest 67% of atoms held. In rev-vdW-DF2's tests of this slab with Cl, CO and an adatom, a finer k-mesh than the energies' moved an energy of adsorption by up to 0.02 eV (1.0%), a wider cell (where the site was the same) by 0.05 eV (2.3%), and more held layers by 0.06 eV (2.9%), where the percentages are of those energies' mean size.", "method": "Plane-wave PAW DFT. rev-vdW-DF2 made the structures and vibrations, from starts that learned potentials proposed, and r²SCAN+rVV10, optB88-vdW and RPBE are single points on those structures. optB88-vdW is close kin to rev-vdW-DF2, so their agreement shows little, and RPBE has no dispersion, so it binds large fragments too weakly. A star marks what is adsorbed. Each fragment is alone in its cell on a clean face, where a film that grows is crowded and rough. Energies are electronic, with no zero-point energy unless they say so. The slab is Ir96, with its lowest 64 atoms held, in a cell of 1.03 nm² by 27.5 Å, with a dipole correction. Its k-mesh is 2×2 shifted for structures and 3×3 shifted for energies, which are extrapolated from a Gaussian smearing of 0.2 eV. Each energy had a search for lower electronic states. rev-vdW-DF2's also tested for a magnet, and the other methods have spin only where it found one. Free molecules and solids were relaxed in rev-vdW-DF2 too, in cells and meshes of their own, and each method has one cutoff for them and the slab. Atoms count as bonded within 1.22 times the sum of their covalent radii plus 0.1 Å, and hollows of different stacking aren't told apart. Wavenumbers are with the slab held still, so by the reduced mass the stretch of a bond to one of its atoms is too low, by up to about half where that atom is much the lighter.", "search": "The learned potential PET-MAD relaxed 112 starts, which were made by docking it at random sites. It then tried 64 changes to the lowest. Another learned potential relaxed 144 more starts. DFT relaxed 4 of the proposed structures.", "known_errors": ["Against 9 binding energies of H, O and small molecules on Ru, Rh and Ir, derived from measurements, the mean absolute error was 0.33 eV (29% of the mean size) in rev-vdW-DF2, 0.49 (43%) in r²SCAN+rVV10, 0.33 (29%) in optB88-vdW and 0.29 (25%) in RPBE. In rev-vdW-DF2, all of them were too strong. RPBE's error is mostly that of NH₃ and two alkanes, which it binds too weakly or not at all. In rev-vdW-DF2, 7 differences between them of over 0.2 eV (0.61 on average) were 25% off, and 100% had the right sign. So rev-vdW-DF2 missed our pass mark (0.2 eV and 25%, with differences under 50% off and 85% right in sign). Trends between faces are barely tested. No measured case had a halogen, a precursor or a large ligand, or was on Mo or a compound.", "In all 26 whole reactions that were checked against tabulated enthalpies (of metal halides, carbonyls and RuO₄), all four methods put the way from the gaseous precursor to the film too far uphill, by a mean 1.6 to 1.9 eV a molecule (47% to 57% of the mean size). Their spread doesn't show this error, and how it's shared among the steps is unknown.", "A random 75 early fragments were searched again, about three times as hard and from another seed. In rev-vdW-DF2 that found a state over 0.1 eV lower (3% of a mean formation energy) in 6 of them, by at most 0.8 eV. The larger ones among them had had about 50 to 65 starts on PET-MAD, where later ones have 112."], "formation_energy_eV": {"reaction": "Al(solid) + 2 HF(g) → AlF2* + H2(g)", "rev-vdW-DF2": -4.16, "r²SCAN+rVV10": -4.5, "optB88-vdW": -4.43, "RPBE": -3.53, "range": "0.97 eV, 23% of their mean size (0.34 eV without RPBE)", "signs": "agree"}, "in_rev-vdW-DF2": {"bonded": "Al to 3 Ir", "bonds_to_the_slab_Å": {"Al1–Ir(s)": [2.54, 2.54, 2.91]}, "own_bonds_Å": {"Al1–F2": 1.72, "Al1–F3": 1.66}, "bader_charge_e": 0.65, "bader_charges_e": {"Al1": 2.34, "F2": -0.83, "F3": -0.86}, "work_function_eV": {"clean": 5.75, "with_it": 6.33}, "d_band_centre_of_the_bonded_atoms_when_clean_eV": -2.13, "largest_move_of_a_slab_atom_Å": 0.06, "wavenumbers_cm-1": "56 73 105 119 169 171 302 650 831", "structure_Å": "Al1 0.00 0.00 2.12; F2 1.46 -0.84 2.46; F3 -0.83 0.48 3.48; Ir(s) -1.05 -1.01 0.04; Ir(s) 1.75 -1.01 0.02; Ir(s) 0.35 1.42 0.04"}, "run_times": ["a search for a fragment's poses with the learned potential PET-MAD (99 atoms): 408 s on 16 vCPUs (AMD EPYC).", "relaxations with a learned potential, and not DFT (99 atoms): 18 s on one shared H100.", "rev-vdW-DF2 relaxation of a slab, 5 runs (96 to 99 atoms): 58 to 317 s each on 16 vCPUs (AMD EPYC, Intel Xeon).", "rev-vdW-DF2 single point on a slab, with a search for lower electronic states, 3 runs (96 to 99 atoms): 30 to 571 s each on 16 vCPUs (AMD EPYC).", "r²SCAN+rVV10 single point on a slab, with a search for lower electronic states, 2 runs (96 to 99 atoms): 206 to 325 s each on 16 vCPUs (AMD EPYC).", "optB88-vdW single point on a slab, with a search for lower electronic states, 2 runs (96 to 99 atoms): 52 to 90 s each on 16 vCPUs (AMD EPYC).", "RPBE single point on a slab, with a search for lower electronic states, 2 runs (96 to 99 atoms): 39 to 90 s each on 16 vCPUs (AMD EPYC, Intel Xeon).", "rev-vdW-DF2 force constants of an adsorbate by finite differences in the DFT code (99 atoms): 434 s on 16 vCPUs (AMD EPYC)."]}